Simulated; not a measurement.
{"formula": "Pd8BAs2", "space_group": "C2/m", "property": "electric field gradients and quadrupole couplings", "method": {"name": "r²SCAN", "program": "dft", "known_error": "In our tests on 74 crystals, 83 quadrupole couplings of various elements lay typically 10% from the measured ones, and within 25% four times in five, though small ones can be far off."}, "notes": ["The gradients are for atoms at rest. Vzz is the tensor's principal value of largest size. A coupling is the size of eQVzz/h, for the isotope's tabulated quadrupole moment Q (Stone, IAEA, INDC(NDS)-0833, 2021). A site's number counts its element's sites in the structure's order."], "caution": "Some of these results are doubtful; see the notes after them.", "structure": {"cell": {"a": 14.373, "b": 4.271, "c": 5.516, "beta": 110.37}, "sites": [["Pd", "4i", 0.0884, 0, 0.401], ["Pd", "4i", 0.1511, 0, 0.9592], ["Pd", "4i", 0.2941, 0, 0.7002], ["Pd", "4i", 0.4768, 0, 0.2108], ["B", "2a", 0, 0, 0], ["As", "4i", 0.3264, 0, 0.3031]], "relaxed_in": "r²SCAN", "starting_structure": "a calculated one from the Alexandria database"}, "values": {"sites": {"Pd1": {"Vzz_1e21_V_per_m2": null}, "Pd2": {"Vzz_1e21_V_per_m2": null}, "Pd3": {"Vzz_1e21_V_per_m2": null}, "Pd4": {"Vzz_1e21_V_per_m2": null}, "B": {"Vzz_1e21_V_per_m2": 0.96, "asymmetry": 0.71, "isotope": "11B", "quadrupole_coupling_size_MHz": 0.942, "highest_NQR_line_MHz": 0.509}, "As": {"Vzz_1e21_V_per_m2": -5.23, "asymmetry": 0.37, "Vzz_axis": "at 20° to its shortest bond (to Pd)", "isotope": "75As", "quadrupole_coupling_size_MHz": 39.4, "highest_NQR_line_MHz": 20.1}}}, "ground_state": {"method": "r²SCAN", "program": "dft", "energy_above_hull_meV_per_atom": 87, "magnetic_order": "none"}, "notes_on_the_results": {"notes": ["In 10²¹ V/m², Vzz comes out as +5.12 (asymmetry 0.91) at Pd1, +1.73 (asymmetry 0.29) at Pd2, +5.03 (asymmetry 0.39) at Pd3 and +6.17 (asymmetry 0.49) at Pd4. That isn't given as a value, since it's what is left of large parts that cancel, on which our codes have disagreed.", "By Löwdin's projections, As's p orbital along the axis of Vzz holds 1.15 electrons, and the two across it 1.15 each on average. These counts move charge from anions to cations, so they compare only between sites with like neighbours, and to about 0.03 electron. In our tests an imbalance of under 0.2 electron followed the gradient poorly.", "At B, a coarser mesh of k-points may change the gradient by up to a quarter, or by 0.04 × 10²¹ V/m² where it is small.", "Where the asymmetry is near 1, Vzz's sign and axis say little."]}, "run_times": {"this_property": ["r²SCAN single point with electric field gradients, 2 runs (11 atoms): 29 s (576 k-points) and 47 s (1,296 k-points) on 16 vCPUs (Intel Xeon).", "r²SCAN single point (11 atoms, 576 k-points): 31 s on 16 vCPUs (Intel Xeon).", "Together these used 29 vCPU-minutes."]}}